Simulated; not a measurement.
{"formula": "EuGeN2", "space_group": "I-42d", "property": "refractive index and optical absorption", "method": {"name": "r²SCAN by independent particles, moved to HSE06's gap, without excitons, local fields, phonons or spin–orbit coupling", "program": "dft", "known_error": "We have no test on magnets, and in our tests on 54 other crystals with direct gaps over 1.2 eV, it missed the refractive index measured below the gap by 3% on average."}, "notes": ["The onsets share the error of HSE06's gap. In our tests on three rock-salt chalcogenides of divalent europium, HSE06's gap was 1 to 1.5 eV narrower than the measured one, and we have no test on its other compounds.", "The remaining notes are on the crystal's structure and ground state.", "r²SCAN can make the volume of a compound of divalent Eu 5% too small.", "r²SCAN puts europium's filled 4f states too high, so the real gap may be much wider than r²SCAN's.", "r²SCAN can choose the wrong magnetic order, or give one to a crystal that really has none."], "caution": "Some of these results are doubtful; see the notes after them.", "values": {"refractive_index_at_long_wavelengths": 2.46, "electronic_permittivity": 6.06, "refractive_index_at_589_nm": 2.68, "refractive_index_at_589_nm_by_polarisation": {"across c": 2.75, "along c": 2.54}, "birefringence_at_long_wavelengths": 0.157, "birefringence_at_589_nm": 0.212, "abbe_number": null, "onset_of_direct_absorption_at_1_per_μm_eV": 2.66, "onset_above_band_gap_eV": 0.4, "onset_of_direct_absorption_at_10_per_μm_eV": 2.73, "direct_absorption_at_589_nm_per_μm": 0, "efficiency_of_an_ideal_solar_cell_0.5_μm_thick_by_direct_absorption_percent": 8.5}, "structure": {"cell": {"a": 5.612, "c": 7.135}, "sites": [["Eu", "4a", 0, 0, 0], ["Ge", "4b", 0, 0, 0.5], ["N", "8d", 0.3457, 0.25, 0.125]], "relaxed_in": "r²SCAN", "starting_structure": "a calculated one from the Open Quantum Materials Database"}, "ground_state": {"method": "r²SCAN", "program": "dft", "energy_above_hull_meV_per_atom": 42, "magnetic_order": "ferromagnetic"}, "notes_on_the_results": {"notes": ["Every transition is moved up by 1.75 eV, which makes the least direct gap 2.41 eV, as in HSE06. The band gap in HSE06 is 2.26 eV, and without phonons nothing is absorbed between the two.", "The transition across r²SCAN's least direct gap, at Γ, is weak: its Kane energy 2|p|²/m is 0.05 eV, as a mean over polarisations (0.08 across c and 0.00 along c). That is summed over the 3 transitions within about 0.03 eV of the lowest. The first transition at that point whose mean Kane energy is 1 eV or more lies 2.46 eV higher.", "The polarisations' onsets lie close together: their spread, from where one reaches 1 per μm to where all do, is 0.04 eV.", "Up to 9 eV, the mean ε₂, smoothed by 0.1 eV, has peaks of 6.5 at 2.9 eV, 3.4 at 3.8 eV and 8.4 at 7.9 eV.", "The mean index rises by 0.3846 from 656 to 486 nm, for an Abbe number of 4.4, which doesn't count, since the crystal absorbs at or near those wavelengths.", "Sunlight (AM1.5G) offers 9.5 mA/cm² above the band gap of 2.26 eV, of which a film 500 nm thick on a mirror, with no reflection at its front, absorbs 4.8 by direct transitions. With only the radiative loss of a perfect absorber with that gap, a film's efficiency would be 8.5%. That is as uncertain as the absorption near the edge.", "The shift exceeds the gap that it corrects, so the strength of the absorption near the edge is uncertain. Where that absorption is strong, the index is uncertain too, even at long wavelengths. In a magnet one shift for all transitions is crude, and those within an ion's own shell, which colour many such crystals, are missing. r²SCAN misplaces the f levels of Eu, so the transitions from or to them are unreliable."]}, "run_times": {"this_property": ["HSE06 single point with band energies (8 atoms, 75 k-points, bands at 8 k-points, spin-polarised): 46 s on 16 vCPUs (Intel Xeon).", "r²SCAN single point with independent-particle optics (8 atoms, 8×8×8 k-mesh, 97 bands, k·p interpolation between the k-points, spin-polarised): 1.8 min on 4 vCPUs (Intel Xeon).", "r²SCAN single point with independent-particle optics (8 atoms, 8×8×8 k-mesh, 1 k-point for the optics, 35 empty bands, spin-polarised): 2.1 min on 4 vCPUs (Intel Xeon).", "Together these used 28 vCPU-minutes."]}}